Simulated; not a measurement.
{"material": "amorphous SiO₂/largely crystalline HfO₂ with an oxide layer of C", "family": "dipole layers between amorphous silica and largely crystalline hafnia", "design": {"dopant": "C", "codopant": null, "share": 50}, "added_cations_1e14_per_cm2": {"C": 7.26}, "method": "Learned potentials made this structure. NEP89 quenched the two films, and PET-MAD relaxed them, and then, with every mass set to 25 u, melted the middle of the stack at 5000 K, held it at 3200 K for 4.5 ps, cooled it to 1400 K in 9 ps and then to 100 K, and relaxed it. r²SCAN at 500 eV (PAW, Γ point, dipole correction) then relaxed it for up to 12 steps, towards 0.12 eV/Å. Atoms tagged 0 stayed where the potentials put them, and those tagged 2 moved as one body. The undoped stacks' and crystalline oxides' values were calculated beforehand in the DFT code, with the same PAW files. A threshold shift is the vacuum step of a blank, which is the same stack with a layer of HfO₂, less this stack's. In trials with C alone, no chain of bonds joined the silica to the hafnia in 12 of 16 cells. The shift of such a cell is that of two separate faces with the oxide between them, and not of a bonded gate stack. About half of the carbon was free CO₂.", "check_against_measurements": "This method missed its check: for six elements, differences between mean shifts were 0.32 V off, where 0.25 was allowed and predicting no change gives 0.44. That supports a large change's direction, and not its size. The other quantities are unchecked. No measured shift was compared for C.", "limits": "There is no silicon channel, gate metal or fixed charge, and the layer was put at the interface by hand. The potentials have no explicit long-range electrostatics. PET-MAD's energies favour large dipoles more than r²SCAN's do, so it probably exaggerates differences between layers. The slab's free faces can set its gap. The melt's height is fixed by an assumed volume for each oxide, which the added thickness mostly repeats.", "note": "This is one small glass. Its step scatters from glass to glass by 0.6 to 1.2 V, depending on the layer, so only the mean of many is a prediction. A state's shares are as the DFT code divides it among the atoms, and another division would give other shares.", "zero_of_the_shifts": "The blank only adds HfO₂ to HfO₂, which should shift nothing, yet its vacuum step lies 0.26 ± 0.05 V from that of the stack with no layer, for an unknown cause. So the zero of these shifts is unsure by about that much, and those from the blank were mostly more negative than the measured ones.", "left_out_of_the_mean_because": "the gap was under 0.2 eV", "r2SCAN": {"vacuum_step_hafnia_less_silica_eV": -4.846, "slab_gap_eV": 0.042, "highest_filled_state_shares": {"O": 0.95, "Si": 0.05, "Hf": 0.0, "C": 0.0}, "lowest_empty_state_shares": {"O": 0.41, "Si": 0.0, "Hf": 0.59, "C": 0.01}, "threshold_shift_V": 3.481, "largest_force_left_eV_per_angstrom": 0.94, "dopants": {"C": {"effective_coordination_number": 2.11, "oxygen_bond_angstrom": 1.176, "share_of_its_oxygens_on_Si": 0.06, "share_of_its_oxygens_on_Hf": 0.18}}, "Si_O_Si_bridges": 46, "oxygens_on_one_Si": 4, "O_O_bonds": 0}, "structure_from_the_learned_potentials": {"cell_angstrom": [10.5, 10.5, 30.0], "elements": "O O O O O Si Si O Si Si Si Si O O O O O O Si O O O Si O Si Si O Si Si O O O O O O Si O O O O Si O O O O Si Si Si O O O Si Si Si O O O O O O O Si O O O Si O O Si Si O O Hf O O O Hf Hf O O O O Hf O O Hf O O Hf O Hf O O O Hf O O O O O Hf Hf O O O O O O O Hf O O O O O O O Hf Hf Hf Hf O O O O O Hf O O Hf Hf O O Hf Hf O O Hf Hf O Hf Hf O O O O C O C O O C O O O C C C O C O O O O C O O O", "tags": "000111011101001011000011101100111010001100010100101011000010011110001111122112112121112111222211122221122222211211121122211122222212112112111221111111111111111111111111", "positions_angstrom": [[0.65, 7.372, 8.495], [7.923, 1.244, 8.724], [8.606, 9.774, 5.711], [4.963, 6.952, 19.457], [2.776, 8.692, 9.758], [7.735, 7.017, 9.864], [7.054, 9.508, 6.154], [6.087, 6.414, 12.726], [7.819, 2.892, 9.13], [5.421, 7.297, 11.513], [3.577, 5.791, 7.086], [3.939, 3.79, 12.239], [9.646, 9.429, 8.018], [1.666, 3.479, 5.159], [9.069, 7.872, 10.018], [0.365, 2.667, 7.257], [10.287, 4.908, 11.986], [4.493, 4.313, 18.89], [6.63, 6.561, 6.889], [2.725, 1.775, 6.78], [2.504, 6.864, 6.487], [7.392, 6.573, 8.334], [3.07, 4.22, 9.601], [1.553, 4.18, 10.215], [6.446, 5.003, 13.462], [6.426, 0.661, 8.461], [5.35, 0.653, 9.728], [8.765, 4.496, 11.461], [10.016, 9.482, 6.45], [9.395, 3.806, 5.386], [8.864, 3.254, 10.398], [8.026, 5.672, 10.673], [4.279, 2.256, 11.818], [0.58, 0.2, 6.267], [5.066, 4.159, 13.342], [1.262, 1.297, 7.27], [8.175, 3.65, 7.699], [7.003, 2.709, 5.46], [6.372, 3.252, 9.669], [4.101, 8.119, 12.113], [0.353, 3.848, 6.11], [1.536, 0.612, 8.699], [5.041, 6.431, 7.178], [3.532, 2.691, 9.266], [3.737, 4.37, 6.34], [6.368, 5.078, 16.692], [5.783, 1.675, 5.769], [3.136, 2.977, 5.775], [7.789, 4.322, 12.805], [4.432, 2.27, 5.042], [2.914, 0.536, 10.763], [7.929, 3.869, 6.113], [3.162, 7.534, 10.829], [1.952, 10.103, 9.896], [6.676, 9.743, 7.726], [6.801, 7.912, 5.984], [5.627, 1.62, 7.404], [6.175, 0.134, 5.327], [4.503, 6.81, 10.226], [0.434, 5.36, 6.727], [0.163, 8.031, 6.034], [10.252, 8.539, 9.221], [0.508, 9.478, 10.321], [6.676, 7.921, 10.709], [7.773, 9.005, 15.776], [0.928, 6.899, 6.94], [2.892, 5.455, 8.517], [7.207, 5.324, 6.002], [4.124, 1.567, 10.334], [1.38, 5.008, 11.6], [1.93, 6.566, 11.348], [3.411, 3.115, 17.45], [10.316, 2.548, 19.762], [1.526, 0.151, 22.945], [10.27, 8.256, 24.955], [3.197, 6.595, 21.266], [7.014, 7.5, 19.269], [3.273, 1.568, 23.429], [5.625, 8.374, 15.174], [10.263, 1.25, 21.281], [6.775, 0.198, 24.9], [1.434, 3.759, 19.334], [10.271, 6.816, 23.432], [8.723, 6.402, 19.354], [2.57, 0.387, 13.976], [8.553, 5.082, 20.844], [5.022, 7.931, 23.142], [1.422, 8.99, 19.243], [1.526, 10.391, 20.791], [3.335, 4.053, 21.056], [5.023, 9.404, 24.53], [8.534, 5.402, 22.946], [3.272, 0.198, 24.901], [8.519, 7.928, 23.144], [3.146, 2.612, 19.609], [1.516, 1.282, 19.336], [5.055, 0.674, 16.42], [6.769, 8.257, 24.958], [5.022, 2.682, 23.138], [6.774, 5.447, 24.901], [5.023, 4.154, 24.529], [1.497, 5.126, 20.872], [6.504, 9.32, 20.387], [10.275, 5.447, 24.905], [3.273, 5.449, 24.903], [3.273, 8.258, 24.956], [8.534, 0.151, 22.946], [1.525, 5.401, 22.946], [10.275, 0.196, 24.903], [10.279, 7.806, 19.729], [2.994, 2.522, 14.768], [8.523, 2.68, 23.143], [8.536, 1.26, 19.24], [10.225, 9.277, 21.099], [1.459, 6.497, 19.37], [1.522, 7.929, 23.145], [10.289, 3.97, 21.241], [3.081, 7.742, 19.55], [3.271, 6.819, 23.43], [6.77, 6.818, 23.432], [1.523, 9.404, 24.531], [9.545, 3.673, 15.679], [6.608, 4.063, 20.611], [8.752, 3.74, 19.293], [5.027, 0.155, 22.945], [10.274, 3.007, 24.953], [8.523, 9.402, 24.531], [6.771, 3.008, 24.954], [1.525, 2.679, 23.141], [1.525, 4.153, 24.53], [8.42, 10.361, 20.709], [3.275, 3.007, 24.955], [3.454, 9.354, 20.696], [4.987, 5.36, 20.802], [6.772, 1.57, 23.43], [10.285, 6.523, 21.329], [4.674, 9.519, 17.996], [8.526, 4.153, 24.53], [5.089, 0.19, 20.845], [6.846, 1.258, 21.285], [6.985, 2.678, 19.175], [10.274, 1.566, 23.429], [5.024, 5.404, 22.944], [5.072, 1.624, 19.345], [6.778, 3.685, 17.458], [4.054, 4.592, 10.845], [8.971, 1.147, 13.891], [3.241, 1.315, 21.27], [6.71, 8.677, 15.447], [4.642, 4.846, 16.701], [7.82, 1.044, 13.794], [1.196, 9.723, 16.501], [2.392, 4.252, 12.69], [6.711, 5.184, 15.104], [2.751, 6.824, 15.027], [4.172, 4.082, 17.637], [2.779, 1.458, 14.36], [4.838, 10.356, 17.196], [3.091, 7.352, 17.255], [10.036, 4.697, 15.904], [8.597, 8.88, 19.176], [10.122, 1.236, 14.004], [2.121, 10.383, 16.73], [6.839, 6.533, 21.177], [2.921, 7.07, 16.129], [6.733, 6.424, 17.514], [0.3, 9.019, 16.291], [0.024, 5.72, 16.158]]}, "structure_after_r2SCAN": {"cell_angstrom": [10.5, 10.5, 30.0], "elements": "O O O O O Si Si O Si Si Si Si O O O O O O Si O O O Si O Si Si O Si Si O O O O O O Si O O O O Si O O O O Si Si Si O O O Si Si Si O O O O O O O Si O O O Si O O Si Si O O Hf O O O Hf Hf O O O O Hf O O Hf O O Hf O Hf O O O Hf O O O O O Hf Hf O O O O O O O Hf O O O O O O O Hf Hf Hf Hf O O O O O Hf O O Hf Hf O O Hf Hf O O Hf Hf O Hf Hf O O O O C O C O O C O O O C C C O C O O O O C O O O", "tags": "000111011101001011000011101100111010001100010100101011000010011110001111122112112121112111222211122221122222211211121122211122222212112112111221111111111111111111111111", "positions_angstrom": [[0.65, 7.372, 8.495], [7.923, 1.244, 8.724], [8.606, 9.774, 5.711], [4.62, 7.334, 18.794], [2.772, 8.698, 9.671], [7.785, 7.035, 9.822], [7.054, 9.508, 6.154], [6.053, 6.359, 12.457], [7.814, 2.89, 9.12], [5.401, 7.304, 11.301], [3.577, 5.791, 7.086], [3.944, 3.754, 12.179], [9.646, 9.429, 8.018], [1.666, 3.479, 5.159], [9.092, 7.912, 10.036], [0.365, 2.667, 7.257], [10.332, 4.898, 11.969], [4.015, 4.706, 18.155], [6.63, 6.561, 6.889], [2.725, 1.775, 6.78], [2.504, 6.864, 6.487], [7.392, 6.573, 8.334], [3.088, 4.197, 9.562], [1.589, 4.136, 10.214], [6.47, 4.973, 13.156], [6.426, 0.661, 8.461], [5.342, 0.599, 9.722], [8.847, 4.476, 11.342], [10.016, 9.482, 6.45], [9.395, 3.806, 5.386], [8.978, 3.26, 10.295], [8.111, 5.709, 10.65], [4.292, 2.229, 11.785], [0.58, 0.2, 6.267], [5.104, 4.111, 13.265], [1.262, 1.297, 7.27], [8.175, 3.65, 7.699], [7.003, 2.709, 5.46], [6.414, 3.224, 9.747], [4.115, 8.112, 11.973], [0.353, 3.848, 6.11], [1.536, 0.612, 8.699], [5.041, 6.431, 7.178], [3.546, 2.668, 9.243], [3.737, 4.37, 6.34], [6.093, 5.307, 16.163], [5.783, 1.675, 5.769], [3.136, 2.977, 5.775], [7.822, 4.233, 12.65], [4.432, 2.27, 5.042], [2.918, 0.515, 10.769], [7.929, 3.869, 6.113], [3.145, 7.521, 10.711], [1.96, 10.104, 9.865], [6.676, 9.743, 7.726], [6.801, 7.912, 5.984], [5.627, 1.62, 7.404], [6.175, 0.134, 5.327], [4.47, 6.806, 10.06], [0.434, 5.36, 6.727], [0.163, 8.031, 6.034], [10.271, 8.553, 9.212], [0.533, 9.475, 10.327], [6.677, 7.96, 10.589], [7.487, 8.741, 14.782], [0.928, 6.899, 6.94], [2.892, 5.455, 8.517], [7.207, 5.324, 6.002], [4.143, 1.544, 10.3], [1.417, 4.992, 11.572], [1.95, 6.551, 11.296], [3.097, 3.424, 16.668], [9.98, 2.884, 18.96], [1.188, 0.487, 22.204], [9.932, 8.592, 24.214], [2.827, 6.939, 20.527], [6.675, 7.843, 18.601], [2.935, 1.904, 22.687], [5.21, 8.402, 14.676], [9.943, 1.608, 20.527], [6.436, 0.534, 24.158], [1.118, 4.105, 18.602], [9.933, 7.152, 22.69], [8.412, 6.737, 18.648], [1.573, -0.79, 13.208], [8.213, 5.413, 20.114], [4.684, 8.267, 22.4], [1.097, 9.34, 18.549], [1.194, 10.744, 20.055], [2.998, 4.379, 20.346], [4.684, 9.74, 23.789], [8.195, 5.738, 22.204], [2.934, 0.535, 24.16], [8.181, 8.264, 22.402], [2.809, 2.953, 18.86], [1.205, 1.613, 18.592], [4.452, 0.837, 15.511], [6.43, 8.593, 24.216], [4.684, 3.018, 22.397], [6.436, 5.783, 24.159], [4.684, 4.49, 23.787], [1.165, 5.472, 20.125], [6.178, 9.676, 19.708], [9.937, 5.784, 24.164], [2.934, 5.785, 24.162], [2.935, 8.594, 24.214], [8.195, 0.487, 22.204], [1.187, 5.737, 22.205], [9.936, 0.532, 24.162], [9.945, 8.151, 18.981], [2.011, 1.449, 13.576], [8.185, 3.016, 22.402], [8.222, 1.548, 18.518], [9.891, 9.617, 20.369], [1.122, 6.838, 18.615], [1.184, 8.265, 22.403], [9.968, 4.313, 20.47], [2.744, 8.081, 18.789], [2.933, 7.155, 22.689], [6.432, 7.154, 22.69], [1.185, 9.74, 23.789], [10.068, 3.058, 16.379], [6.23, 4.413, 19.937], [8.357, 4.041, 18.638], [4.689, 0.491, 22.204], [9.936, 3.343, 24.211], [8.185, 9.739, 23.789], [6.433, 3.344, 24.213], [1.187, 3.015, 22.4], [1.187, 4.489, 23.789], [8.1, 10.684, 19.981], [2.937, 3.343, 24.213], [3.125, 9.696, 19.954], [4.624, 5.695, 20.065], [6.434, 1.906, 22.688], [9.966, 6.873, 20.596], [4.318, 9.834, 17.289], [8.188, 4.489, 23.788], [4.724, 0.506, 20.111], [6.507, 1.621, 20.539], [6.637, 2.92, 18.598], [9.936, 1.902, 22.687], [4.686, 5.74, 22.203], [4.701, 1.94, 18.631], [6.347, 3.895, 16.925], [4.068, 4.591, 10.811], [8.222, 1.073, 13.612], [2.894, 1.657, 20.545], [6.354, 8.556, 14.703], [4.375, 5.158, 15.986], [7.063, 1.037, 13.596], [0.506, 9.829, 16.021], [2.433, 4.259, 12.691], [6.769, 5.387, 14.742], [2.439, 6.924, 14.33], [3.823, 4.415, 16.88], [1.803, 0.337, 13.352], [4.368, 10.592, 16.381], [2.733, 7.743, 16.483], [10.489, 4.134, 16.132], [8.252, 9.219, 18.47], [9.382, 1.104, 13.68], [1.382, 10.597, 16.014], [6.516, 6.877, 20.466], [2.586, 7.314, 15.39], [6.37, 6.648, 17.01], [-0.358, 9.039, 16.049], [0.393, 5.195, 15.948]]}, "run_times": ["melt and quench of 2 cells with the learned potential PET-MAD, 64 runs (168 atoms): 2,936 to 5,599 s each on 4 vCPUs (AMD EPYC).", "r²SCAN relaxation, 125 runs (168 atoms): 223 to 1,000 s each on 16 vCPUs (AMD EPYC, Intel Xeon).", "HSE06 single point, 3 runs (168 atoms): 396 to 629 s each on 16 vCPUs (AMD EPYC).", "r²SCAN relaxation (168 atoms): 431 s on 16 vCPUs (AMD EPYC)."]}